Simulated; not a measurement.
{"formula": "Ca2SiO4", "space_group": "I4/mmm", "property": "surface energy and band edges", "of": {"face": "(1 0 1)", "terminations": ["half a plane of Ca, with O at 0.50 Å beneath it as cut", "half a plane of Ca, with O at 0.68 Å beneath it as cut"]}, "method": {"name": "r²SCAN on a slab, with HSE06 for the band edges that are marked so", "program": "dft", "known_error": "In our tests on ten faces, ionisation energies were on average 0.4 eV off in HSE06 and 0.8 in r²SCAN, and up to 1.1 and 1.7 too low (MgO), and seven faces' affinities 0.3 and 0.4 eV off on average, and up to 0.9 and 1.2; the surface energy is untested."}, "notes": ["The band edges are the crystal's own, and leave out the face's states in the gap, which either side may hold.", "The cut leaves half of one plane on each side, and a face that ends in a whole plane can have very different values.", "The cut breaks 34.6 Ca–O (2.31 to 2.52 Å) and 4.6 Si–O (1.78 Å) bonds per nm², for the two new faces together.", "The slab's two sides differ, so its energy and stress are their means, and any pair of numbers is in the order of the terminations.", "The slab is bare and stoichiometric. A learned potential (PET-OMat) chose its cut and starting positions, from which r²SCAN relaxed it, with its middle held. A reconstruction may have been missed.", "The remaining notes are on the crystal's structure and ground state.", "The gap in r²SCAN is typically 20 to 30% too narrow, by our tests."], "caution": "Some of these results are doubtful; see the notes after them.", "values": {"mean_surface_energy_J_per_m2": 1.38, "ionisation_energy_eV": [3.44, 6.56], "electron_affinity_eV": [-1.48, 1.64], "ionisation_energy_hse06_eV": [4.1, 7.32], "electron_affinity_hse06_eV": [-2.03, 1.19], "filled_surface_states_above_valence_top_eV": 0.4, "empty_surface_states_below_conduction_bottom_eV": 2.28, "mean_tensile_surface_stress_averaged_over_directions_N_per_m": 0.9, "outer_atoms_move_out_from_slab_middle_A": [{"Ca": -0.2}, {"Ca": 0.24}]}, "structure": {"cell": {"a": 3.567, "c": 11.637}, "sites": [["Ca", "4e", 0, 0, 0.3538], ["Si", "2a", 0, 0, 0], ["O", "4c", 0, 0.5, 0], ["O", "4e", 0, 0, 0.1553]], "relaxed_in": "r²SCAN", "starting_structure": "a calculated one from the Materials Project", "slab": {"atoms": 84, "thickness_A": 20.5, "surface_cell": {"a": 6.34, "b": 7.13, "gamma": 73.7}}}, "ground_state": {"method": "r²SCAN", "program": "dft", "energy_above_hull_meV_per_atom": 153, "magnetic_order": "none"}, "notes_on_the_results": {"notes": ["Relaxing moves O atoms by up to 2.9 Å, so the values are of a face that has rearranged, and may no longer end as it was cut.", "The lowest of the face's empty states lies only 0.80 eV under the lower of the two vacuum levels. If it's on that side, it may reach well outside the face.", "The face's states suggest that broken Si–O bonds are left dangling, and a face that rebonds can have a far lower energy and other band edges.", "Another cut of this face, which the learned potential puts about as low or lower, wasn't calculated to the end or failed a check.", "The remaining notes are on the crystal's structure and ground state.", "The crystal lies 153 meV per atom above another structure of this formula, a measured one (COD 9014595) in space group Pnma."]}, "run_times": {"this_property": ["The learned potential PET-OMat, first guess at the structure, which DFT may not use (7 atoms): 7 s on 4 vCPUs (Intel Xeon).", "The learned potential PET-OMat, screening and relaxations of candidate slabs, 3 runs (at most 128 atoms): from 63 s (1 face) to 6.3 min (13 faces) on 16 vCPUs (AMD EPYC), summing to 8.8 min.", "r²SCAN relaxation in a fixed cell (21 atoms, 25 k-points, cell with vacuum, 4 steps): 10 s on 4 vCPUs (AMD EPYC).", "r²SCAN relaxation in a fixed cell, 5 runs (cell with vacuum): from 9 s (28 atoms, 25 k-points, 2 steps) to 67 s (84 atoms, 9 k-points, 9 steps) on 16 vCPUs (AMD EPYC), summing to 2.5 min.", "r²SCAN single point, 8 runs: from 5 s (7 atoms, 180 k-points) to 33 s (35 atoms, 16 k-points, cell with vacuum) on 4 vCPUs (AMD EPYC), summing to 1.9 min.", "r²SCAN single point, 8 runs: from 11 s (56 atoms, 4 k-points, cell with vacuum) to 3.8 min (84 atoms, 72 k-points, cell with vacuum) on 16 vCPUs (AMD EPYC), summing to 7.2 min.", "r²SCAN single point with band energies, 3 runs (cell with vacuum): from 11 s (28 atoms, 36 k-points, bands at 28 k-points) to 1.7 min (84 atoms, 12 k-points, bands at 20 k-points) on 16 vCPUs (AMD EPYC), summing to 2.8 min.", "r²SCAN single point with band energies, 2 runs (7 atoms, bands at 1 k-point): 4 s (64 k-points) and 5 s (147 k-points) on 4 vCPUs (AMD EPYC).", "HSE06 single point with band energies (7 atoms, 64 k-points, bands at 2 k-points): 6 s on 16 vCPUs (AMD EPYC).", "HSE06 single point, 3 runs (cell with vacuum): from 16 s (21 atoms, 16 k-points) to 38 s (56 atoms, 4 k-points) on 16 vCPUs (AMD EPYC), summing to 80 s.", "Together these used 6.2 vCPU-hours.", "These runs were for 4 cuts of its faces together."]}}